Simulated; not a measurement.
{"formula": "LaMnGe3", "space_group": "P6_3/mmc", "property": "orbital make-up of the electronic states", "method": {"name": "r²SCAN, with Löwdin's projections of the states", "program": "our DFT code", "known_error": "In our tests on 61 crystals, our DFT code and VASP agreed within 0.05 eV on a centre and 1 point on a share nine times in ten, but another choice of orbitals often changes a share by 10 to 60% of itself, and typically moves a centre by 0.1 eV, or by 0.3 for an early metal's d and 0.7 for a metal's p."}, "notes": ["Our DFT code projects the states on free atoms' orbitals, made orthogonal by Löwdin's method, and our own script averages over energy, so counts and shares are approximate.", "A shell's centre is the mean energy of the middle 80% of its filled states, over all its element's atoms, and its marks are the means around their 10% and 90% points. Its count includes its share of the bonds, so a formally empty shell has one too.", "Energies are from the Fermi level, and states are counted down to −12 eV, or −17 for La 5d, Ge 4s and Ge 4p. A shell may have gaps between its marks, so its centre is a mean and needn't be a level. Weight in a distant band can pull a mark far out, and the centre too.", "Densities of states are of both spins, and are converged to about 5%, except beside narrow peaks and in dips. Those at the Fermi level are averaged over about 0.1 eV, so beside a steep edge they take in its tail.", "The rest of the states lies in shells that aren't named, such as most elements' outer s, or in no orbital, as between the atoms. Most metals' empty p shells aren't projected on, so their neighbours' counts and shares take in part of that weight.", "The d shell of La is wide enough to take in part of the neighbours' states, so its weight in the filled states and at the Fermi level can be too high.", "The f shell of La is empty in the free atom, so its count is mixed in from other states, and its weight in the filled states and at the Fermi level depends much on the projection.", "The remaining notes are on the crystal's structure and ground state.", "r²SCAN can give a metal moments that are too large, or that the real one lacks, and can choose the wrong order."], "caution": "The crystal's structure or ground state is in some doubt; see the notes after the results.", "structure": {"cell": {"a": 6.235, "c": 5.969}, "sites": [["La", "2c", "1/3", "2/3", 0.25], ["Mn", "2a", 0, 0, 0], ["Ge", "6h", 0.8041, 0.6082, 0.25]], "relaxed_in": "r²SCAN", "starting_structure": "a calculated one from the Alexandria database"}, "values": {"filled_shells": {"La 5d": {"electrons_per_atom": 2.2, "centre_eV": -3.49, "lower_mark_eV": -9.0, "upper_mark_eV": -0.8}, "La 4f": {"electrons_per_atom": 0.2, "centre_eV": -1.59, "lower_mark_eV": -5.4, "upper_mark_eV": -0.2}, "Mn 3d": {"electrons_per_atom": 5.7, "centre_eV": -2.91, "lower_mark_eV": -4.4, "upper_mark_eV": -0.9}, "Ge 4s": {"electrons_per_atom": 1.4, "centre_eV": -8.76, "lower_mark_eV": -11.3, "upper_mark_eV": -4.4}, "Ge 4p": {"electrons_per_atom": 2.8, "centre_eV": -3.22, "lower_mark_eV": -7.3, "upper_mark_eV": -1.0}}, "states_at_the_fermi_level_per_eV_per_atom": 0.42, "mean_states_per_eV_per_atom_in_ranges_from_the_fermi_level": {"−1.5 to 0 eV": 0.43, "−0.3 to 0 eV": 0.43, "0 to 0.3 eV": 0.39, "0 to 1.5 eV": 0.63}, "shares_at_the_fermi_level_percent": {"Ge 4p": 38, "Mn 3d": 24, "La 5d": 16, "Ge 4s": 10, "La 4f": 6, "the rest": 5}, "states_at_the_fermi_level_per_eV_per_atom_of_its_element": {"La 5d": 0.34, "La 4f": 0.13, "Mn 3d": 0.51, "Ge 4s": 0.074, "Ge 4p": 0.27}}, "ground_state": {"method": "r²SCAN", "program": "our DFT code", "energy_above_hull_meV_per_atom": 50, "magnetic_order": "ferromagnetic"}, "notes_on_the_results": {"notes": ["Within 1.5 eV of the Fermi level the density of states, per eV and atom and averaged over about 0.1 eV, is highest (0.96) at +1.40 eV. Within 1.5 eV of the Fermi level it is lowest (0.30) at −0.45 eV.", "The remaining notes are on the crystal's structure and ground state.", "Learned potentials relaxed some other structures of this formula and put them higher, and DFT didn't calculate them, so one may still be lower."]}, "run_times": {"this_property": ["Our DFT code, r²SCAN single point with density of states (10 atoms, 294 k-points, 1,584-point k-mesh for the density of states, spin-polarised): 18 s on 16 vCPUs (AMD EPYC)."]}}